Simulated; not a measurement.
{"formula": "K4Au2BiAs", "space_group": "Amm2", "property": "spin–orbit splittings at the band edges", "method": {"name": "r²SCAN with spin–orbit coupling", "program": "dft", "known_error": "In our tests on 11 semiconductors with no atom heavier than tellurium, r²SCAN's split-off energies were typically 5% under the measured ones (in Carrier and Wei, arXiv:cond-mat/0403409), while its gaps are usually too narrow, and its spin splittings have had only one test against measurement (Sakano et al., arXiv:1205.3005)."}, "notes": ["The bands, and so the gap, were made self-consistent with spin–orbit coupling, with no atom moved.", "Coordinates of k are in the reciprocal axes of the conventional cell.", "The remaining notes are on the crystal's structure and ground state.", "Without spin–orbit coupling, the gap in r²SCAN+rVV10 of a compound of Pb, Bi or Po can be far wider than the real one, as it is in PbTe and Bi₂Te₃.", "With spin–orbit coupling a gap in r²SCAN+rVV10 is usually too narrow, so it needn't be nearer the real one than the gap without."], "structure": {"cell": {"a": 6.43, "b": 10.211, "c": 7.705}, "sites": [["K", "4d", 0, 0.1646, 0], ["K", "4e", 0.5, 0.178, 0.3267], ["Au", "4c", 0.2677, 0, 0.6855], ["Bi", "2a", 0, 0, 0.4093], ["As", "2b", 0.5, 0, 0.9461]], "relaxed_in": "r²SCAN+rVV10", "starting_structure": "a calculated one from the Open Quantum Materials Database"}, "values": {"r²SCAN_gap_without_the_coupling_eV": 1.25, "r²SCAN_gap_with_the_coupling_eV": 1.1, "valence_top_at": "near k = (0, 0.96, 0)", "conduction_bottom_at": "near k = (0.02, 0, 0)", "valence_spin_splitting_meV": 6, "valence_spin_splitting_coefficient_α_eV_Å": 0.12, "conduction_spin_splitting_meV": 18, "conduction_spin_splitting_coefficient_α_eV_Å": 0.61}, "ground_state": {"method": "r²SCAN+rVV10", "program": "dft", "energy_above_hull_meV_per_atom": 8, "magnetic_order": "none"}, "notes_on_the_results": {"notes": ["Without the coupling, neither edge is a threefold level that lies clear of the other bands, so no split-off energy is given.", "Spins at the valence edge: the band's two branches lie 6.3 meV apart. The edge lies 0.026 Å⁻¹ from the zone-boundary point k = (0, 1, 0), where time reversal makes them meet, and 1.5 meV higher than the band there. Near that point they part by 2αk, with a linear coefficient α of 0.12 eV Å across [0 0 1] and next to nothing along it. The spins turn the opposite way to k as k goes round the point, in Dresselhaus's pattern. Their component along any one axis makes up at most 59% of their squared length, with each direction of k weighted by its splitting squared. But the spin–orbit field that splits the branches keeps less to one axis than the spins do, since they follow it more fully along some axes than along others. The field's share, which is the largest α² over the sum of α² along α's three principal axes, is 56%, and counts as the overall share. Rashba's pattern makes up 1% of the spins' squared length, with the same weights.", "Spins at the conduction edge: the band's two branches lie 18 meV apart. The edge lies 0.015 Å⁻¹ from Γ, where time reversal makes them meet, and 4.1 meV lower than the band there. Near Γ they part by 2αk, with a linear coefficient α of 0.61 eV Å along [1 0 0] and next to nothing across it. The spins keep mostly to one axis, along [0 1 0]. Their component along it makes up 100% of their squared length, with each direction of k weighted by its splitting squared. Rashba's pattern makes up 44% of the spins' squared length, with the same weights."]}, "run_times": {"this_property": ["r²SCAN single point, 2 runs (8 atoms): 7 s (36 k-points) and 14 s (144 k-points) on 4 vCPUs (AMD EPYC).", "r²SCAN single point with band energies, 2 runs (8 atoms, 36 k-points): 9 s (bands at 8 k-points) and 19 s (bands at 56 k-points) on 4 vCPUs (AMD EPYC).", "r²SCAN+SOC single point with band energies (8 atoms, 36 k-points, with a search for the band edges over many further k-points): 24 s on 16 vCPUs (AMD EPYC).", "Together these used 9.7 vCPU-minutes."]}}